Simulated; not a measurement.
{"formula": "RhIrGa4", "space_group": "I4_1/amd", "property": "Mössbauer parameters", "of": {"nucleus": "193Ir"}, "method": {"name": "r²SCAN", "program": "dft", "known_error": "In our tests its isomer shifts missed 7 measured ones by 0.12 mm/s on average, of a range of 2.5, but none was in an alloy."}, "notes": ["The parameters are for atoms at rest. They are calculated with harder PAW data than usual. Velocities are for the γ ray of 73 keV.", "The isomer shift is against Ir metal, from the density at the nucleus by a straight line that is fitted to the measured shifts of 7 sites. So few sites make the known error itself unsure, and five of them are complex ions, which we calculated in salts of our own choice.", "The values leave out spin–orbit coupling."], "structure": {"origin_choice": 2, "cell": {"a": 5.86, "c": 11.723}, "sites": [["Rh", "4a", 0, 0.75, 0.125], ["Ir", "4b", 0, 0.25, 0.375], ["Ga", "16f", 0.2489, 0, 0]], "relaxed_in": "r²SCAN", "starting_structure": "a calculated one from the Alexandria database"}, "values": {"sites": {"Ir": {"isomer_shift_mm_per_s": 1.07, "quadrupole_splitting_mm_per_s": 0}}}, "ground_state": {"method": "r²SCAN", "program": "dft", "energy_above_hull_meV_per_atom": 92, "magnetic_order": "none"}, "notes_on_the_results": {"notes": ["By Löwdin's projections, Ir's d orbitals hold 8.19 electrons. These counts move charge from anions to cations, so they compare only between sites with like neighbours, and to about 0.03 electron."]}, "run_times": {"this_property": ["r²SCAN single point with electric field gradients (12 atoms, 972 k-points, 800 eV cutoff): 55 s on 16 vCPUs (Intel Xeon).", "r²SCAN single point with electric field gradients (12 atoms, 432 k-points, 800 eV cutoff): 83 s on 4 vCPUs (Intel Xeon).", "r²SCAN single point (12 atoms, 432 k-points): 33 s on 4 vCPUs (Intel Xeon).", "Together these used 22 vCPU-minutes."]}}